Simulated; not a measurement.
{"formula": "Y2Au4ZnGa3", "space_group": "P-4m2", "property": "orbital make-up of the electronic states", "method": {"name": "r²SCAN, with Löwdin's projections of the states", "program": "our DFT code", "known_error": "In our tests on 61 crystals, our DFT code and VASP agreed within 0.05 eV on a centre and 1 point on a share nine times in ten, but another choice of orbitals often changes a share by 10 to 60% of itself, and typically moves a centre by 0.1 eV, or by 0.3 for an early metal's d and 0.7 for a metal's p."}, "notes": ["Our DFT code projects the states on free atoms' orbitals, made orthogonal by Löwdin's method, and our own script averages over energy, so counts and shares are approximate.", "A shell's centre is the mean energy of the middle 80% of its filled states, over all its element's atoms, and its marks are the means around their 10% and 90% points. Its count includes its share of the bonds, so a formally empty shell has one too.", "In our tests against measurement (in arXiv:1505.05245 and arXiv:2007.11150), r²SCAN put the d states of Zn and Cd 1.6 to 3.2 eV too high.", "Energies are from the Fermi level, and states are counted down to −12 eV, or −17 for Y 4d, Zn 3d, Ga 4s and Ga 4p. A shell may have gaps between its marks, so its centre is a mean and needn't be a level. Weight in a distant band can pull a mark far out, and the centre too.", "Densities of states are of both spins, and are converged to about 5%, except beside narrow peaks and in dips. Those at the Fermi level are averaged over about 0.1 eV, so beside a steep edge they take in its tail.", "The rest of the states lies in shells that aren't named, such as most elements' outer s, or in no orbital, as between the atoms. Most metals' empty p shells aren't projected on, so their neighbours' counts and shares take in part of that weight.", "The d shell of Y is wide enough to take in part of the neighbours' states, so its weight in the filled states and at the Fermi level can be too high.", "These states are calculated without spin–orbit coupling, which would split Au 5d."], "values": {"filled_shells": {"Y 4d": {"electrons_per_atom": 2.0, "centre_eV": -2.35, "lower_mark_eV": -7.0, "upper_mark_eV": -0.2}, "Au 5d": {"electrons_per_atom": 9.6, "centre_eV": -5.27, "lower_mark_eV": -6.6, "upper_mark_eV": -3.9}, "Zn 3d": {"electrons_per_atom": 10.0, "centre_eV": -7.47, "lower_mark_eV": -7.6, "upper_mark_eV": -6.2}, "Ga 4s": {"electrons_per_atom": 1.3, "centre_eV": -6.94, "lower_mark_eV": -9.4, "upper_mark_eV": -1.8}, "Ga 4p": {"electrons_per_atom": 2.7, "centre_eV": -3.27, "lower_mark_eV": -6.9, "upper_mark_eV": -0.5}}, "states_at_the_fermi_level_per_eV_per_atom": 0.45, "mean_states_per_eV_per_atom_in_ranges_from_the_fermi_level": {"−1.5 to 0 eV": 0.46, "−0.3 to 0 eV": 0.44, "0 to 0.3 eV": 0.44, "0 to 1.5 eV": 0.35}, "shares_at_the_fermi_level_percent": {"Y 4d": 41, "Ga 4p": 32, "Au 5d": 10, "Ga 4s": 3, "the rest": 15}, "states_at_the_fermi_level_per_eV_per_atom_of_its_element": {"Y 4d": 0.91, "Au 5d": 0.11, "Zn 3d": 0.011, "Ga 4s": 0.043, "Ga 4p": 0.47}}, "structure": {"cell": {"a": 4.299, "c": 10.556}, "sites": [["Y", "2g", 0, 0.5, 0.2518], ["Au", "1a", 0, 0, 0], ["Au", "1b", 0.5, 0.5, 0], ["Au", "2g", 0, 0.5, 0.6336], ["Zn", "1c", 0.5, 0.5, 0.5], ["Ga", "1d", 0, 0, 0.5], ["Ga", "2g", 0, 0.5, 0.8653]], "relaxed_in": "r²SCAN", "starting_structure": "a calculated one from the Alexandria database"}, "ground_state": {"method": "r²SCAN", "program": "our DFT code", "energy_above_hull_meV_per_atom": 15, "magnetic_order": "none"}, "notes_on_the_results": {"notes": ["Within 1.5 eV of the Fermi level the density of states, per eV and atom and averaged over about 0.1 eV, is highest (0.54) at −0.45 eV. Within 1.5 eV of the Fermi level it is lowest (0.29) at +1.40 eV."]}, "run_times": {"this_property": ["Our DFT code, r²SCAN single point with density of states (10 atoms, 256 k-points, 1,575-point k-mesh for the density of states): 32 s on 16 vCPUs (AMD EPYC)."]}}